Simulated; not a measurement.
{"formula": "PdSeO3", "space_group": "P2_1/m", "property": "point defect", "of": {"defect": "Cr on Pd's site"}, "method": {"name": "r²SCAN+rVV10 supercell at one k-point, searched from several starting structures in PBEsol, corrected for its size, and set against HSE06's band edges", "program": "VASP 6.6.1, with our DFT code for the band edges and the permittivity, and pydefect 0.10.1 for the correction", "known_error": "Twenty-nine levels of Ti to Cu, nearly all in tetrahedral semiconductors, were 0.2 eV from measured ones on average, but both in gaps of over 3.5 eV were 0.8 too high; formation energies were 0.5 eV off for Schottky and Frenkel pairs, nearly all in halides, and a like calculation of neutral oxygen vacancies was 0.8 eV off."}, "notes": ["Charges from +4 to 0 were calculated, in a supercell of 60 atoms whose images lie 9.9 Å apart. There, at one mean-value k-point, away from Γ, VASP relaxed 27 defect structures with PBEsol, and then, with r²SCAN+rVV10, the best at each charge that the defect held. A relaxation stops, often at its first step in the second functional, once it is predicted to gain under 4 meV more in the first or 8 meV in the second, and that gain is counted. One that runs out of steps may have up to 50 meV left. The size correction (after Kumagai and Oba) uses a static permittivity of 5.1 to 7.5 by axis.", "Only the nearest neighbours are listed, so longer bonds may be left out.", "The remaining notes are on the crystal's structure and ground state.", "In our tests on compounds of Rh, Ir, Pd, Pt or Au with oxygen or a halogen, the gap in r²SCAN+rVV10 was typically 30 to 50% narrower than HSE06's, which may itself be too wide."], "caution": "Some of these results are doubtful; see the notes after them.", "values": {"stable_charges": null, "transition_levels": null, "formation_energy_with_fermi_level_at_valence_band_top_eV": null, "formation_energy_with_fermi_level_in_mid_gap_eV": null}, "structure": {"cell": {"a": 3.87, "b": 6.385, "c": 6.112, "beta": 96.4}, "sites": [["Pd", "2a", 0, 0, 0], ["Se", "2e", 0.4376, 0.25, 0.6696], ["O", "2e", 0.2926, 0.25, 0.9411], ["O", "4f", 0.2966, 0.5395, 0.2901]], "relaxed_in": "r²SCAN+rVV10", "starting_structure": "a measured one from the Crystallography Open Database"}, "ground_state": {"method": "r²SCAN+rVV10", "program": "our DFT code", "energy_above_hull_meV_per_atom": 5, "magnetic_order": "none"}, "notes_on_the_results": {"notes": ["The band edges are HSE06's, by our DFT code, 2.8 eV apart. Aligned by the mean electrostatic potential, HSE06's valence-band top lies 0.87 eV below r²SCAN+rVV10's, and its conduction-band bottom 0.63 eV above r²SCAN+rVV10's, whose gap is 1.34 eV with the supercell's settings. Unless it is said below, a deep level stays put while those edges move, so its depth changes by that edge's shift.", "The defect's levels aren't settled, since at a charge of +2 a run didn't finish or didn't settle.", "The study goes on without counting those runs of the defect, so none of the numbers below is settled. That leaves no calculated state at a charge of +2, though one there may be stable. It may lie far lower, so any formation energy below may be far too high, and any charge beyond those that were calculated is a guess. The states that are counted give no level in the gap.", "At a charge of 0, with four unpaired electrons and 92% of the atoms' spin on one Cr, it has 4 O at 1.99 Å, where Pd had 4 O at 2.02 Å.", "Formation energy, not settled: 2.01 eV with the Fermi level in mid-gap (2.01 eV at the valence-band top and 2.01 eV at the conduction-band bottom), with chemical potentials, counted from the elements at 0 K, of −5.09 eV for Cr and −0.30 eV for Pd, in equilibrium with solid PdO from the Materials Project, solid PdSe₂O₅ from the Materials Project, solid PdSe from the Materials Project and solid Cr₂(Se₂O₅)(SeO₃)₂ (structure by analogy). By these energies the crystal can't form from O₂ at 1000 K and 1 bar (−1.10 eV for O), so, of the growths that its competing phases allow, the one that needs the least of that gas is taken, whether or not it is the best. These energies put the crystal 5 meV per atom above its competing phases of other formulas, which is within the functional's error, so it is taken as level with them, which narrows the chemical potentials' range or fixes them.", "At a charge of 0 at least one starting structure didn't settle, or rearranged the whole cell, and is left out. Where Cr has a partly filled d or f shell, its levels are less sure, since r²SCAN misplaces such a shell. No run was made at a negative charge, since the search stops where PBEsol shows no level of the defect's own for more electrons, so such a state isn't ruled out."]}, "run_times": {"this_property": ["Our DFT code, r²SCAN single point, 2 runs (10 atoms): 4 s (60 k-points) and 9 s (240 k-points) on 4 vCPUs (Intel Xeon 6975P-C).", "Our DFT code, r²SCAN single point with band energies, 4 runs (10 atoms): from 6 s (60 k-points, bands at 29 k-points) to 31 s (60 k-points, bands at 144 k-points) on 4 vCPUs (Intel Xeon), summing to 61 s.", "Our DFT code, HSE06 single point with band energies (10 atoms, 112 k-points, bands at 3 k-points): 76 s on 16 vCPUs (AMD EPYC).", "Our DFT code, r²SCAN DFPT Γ-point phonons, permittivity and Born charges with their ground state (10 atoms, 108 k-points, further k-points of its own for the field's response): 64 s on 4 vCPUs (AMD EPYC 9R45).", "pydefect, finite-size charge corrections, 23 runs: 2 to 3 s each on 4 vCPUs (AMD EPYC), summing to 55 s.", "Its runs, timed or not, include those on the perfect crystal, and any on an element, but not those behind its hull of competing phases."]}}